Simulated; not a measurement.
{"series": "Hf(cyclo[CCHCHCHCH])(N(CH3)2)3*, on the clean faces of conductors", "what_changes": "the face", "about": "These values are gathered from the members' own records, and the series may have further members that aren't given here. A pair of members is compared in the methods that have both. The methods disagree on it if two put it in opposite orders, each by more than any stated margin, and it's otherwise too close to tell if one is within that margin. Signs are counted likewise. A percentage is null where the mean size is within the margin. Agreement between methods doesn't show that they're right.", "quantities": [{"quantity": "the energy of Hf(solid) + 11 CH4(g) + 3 NH3(g) → Hf(cyclo[CCHCHCHCH])(N(CH3)2)3* + 15.5 H2(g), in eV", "methods_and_checks": ["Plane-wave PAW DFT. rev-vdW-DF2 made the structures and vibrations, from starts that learned potentials proposed, and r²SCAN+rVV10, optB88-vdW and RPBE are single points on those structures. optB88-vdW is close kin to rev-vdW-DF2, so their agreement shows little, and RPBE has no dispersion, so it binds large fragments too weakly. A star marks what is adsorbed. Each fragment is alone in its cell on a clean face, where a film that grows is crowded and rough. Energies are electronic, with no zero-point energy unless they say so. Against 9 binding energies of H, O and small molecules on Ru, Rh and Ir, derived from measurements, the mean absolute error was 0.33 eV (29% of the mean size) in rev-vdW-DF2, 0.49 (43%) in r²SCAN+rVV10, 0.33 (29%) in optB88-vdW and 0.29 (25%) in RPBE. In rev-vdW-DF2, all of them were too strong. RPBE's error is mostly that of NH₃ and two alkanes, which it binds too weakly or not at all. In rev-vdW-DF2, 7 differences between them of over 0.2 eV (0.61 on average) were 25% off, and 100% had the right sign. So rev-vdW-DF2 missed our pass mark (0.2 eV and 25%, with differences under 50% off and 85% right in sign). Trends between faces are barely tested. No measured case had a halogen, a precursor or a large ligand, or was on Mo or a compound. In all 26 whole reactions that were checked against tabulated enthalpies (of metal halides, carbonyls and RuO₄), all four methods put the way from the gaseous precursor to the film too far uphill, by a mean 1.6 to 1.9 eV a molecule (47% to 57% of the mean size). Their spread doesn't show this error, and how it's shared among the steps is unknown."], "members": [{"member": "HfN(100)", "note": "It has a ring that lies on the slab, and holds its Hf by only one carbon, so it's well on the way to splitting.", "rev-vdW-DF2": 5.85, "r²SCAN+rVV10": 6.47, "optB88-vdW": 5.16, "RPBE": 10.92}, {"member": "HfSi(210)", "note": "It has a ring that lies on the slab, and holds its Hf by only one carbon, so it's well on the way to splitting.", "rev-vdW-DF2": 6.47, "r²SCAN+rVV10": 7.63, "optB88-vdW": 6.16, "RPBE": 11.63}], "agreement": {"margin": 0.05, "all methods but RPBE": {"on_each_member's_sign": {"agree": 2, "disagree": 0}, "on_each_pair's_order": {"agree": 1, "disagree": 0}}, "all methods": {"on_each_member's_sign": {"agree": 2, "disagree": 0}, "on_each_pair's_order": {"agree": 1, "disagree": 0}}, "r²SCAN+rVV10 against rev-vdW-DF2": {"on_each_member's_sign": {"agree": 2, "disagree": 0}, "on_each_pair's_order": {"agree": 1, "disagree": 0}, "mean_difference": 0.89, "mean_absolute_difference_as_percent_of_the_mean_size": 14.4, "mean_absolute_difference_in_changes_between_members_as_percent_of_their_mean_size": 87.1}, "optB88-vdW against rev-vdW-DF2": {"on_each_member's_sign": {"agree": 2, "disagree": 0}, "on_each_pair's_order": {"agree": 1, "disagree": 0}, "mean_difference": -0.5, "mean_absolute_difference_as_percent_of_the_mean_size": 8.1, "mean_absolute_difference_in_changes_between_members_as_percent_of_their_mean_size": 61.3}, "RPBE against rev-vdW-DF2": {"on_each_member's_sign": {"agree": 2, "disagree": 0}, "on_each_pair's_order": {"agree": 1, "disagree": 0}, "mean_difference": 5.12, "mean_absolute_difference_as_percent_of_the_mean_size": 83.0, "mean_absolute_difference_in_changes_between_members_as_percent_of_their_mean_size": 14.5}}}]}